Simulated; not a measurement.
{"formula": "NiRh2Ir8", "space_group": "C2/m", "property": "relaxed structure and formation energy", "method": {"name": "r²SCAN", "program": "our DFT code", "known_error": "On magnetic metals in our tests, it missed measured formation enthalpies by 0.08 eV per atom and volumes by 2% on average. Its competing phases and elements may have used any of our builds. Put on one zero, their energies agreed within 0.13 meV per atom in nine of ten, but about one magnetic run in fifty ended in another state."}, "notes": ["A learned potential took the relaxation's first steps, and DFT finished it. No distortion of lower symmetry was looked for, except any that an order of spins or orbitals brings, so the crystal may be unstable against one.", "The values with spin–orbit coupling rest on a further run, with no atom moved and the spins started along c. All the others leave it out. In our tests on six compounds, our DFT code and VASP differed by 0.01 eV per atom on average in the coupling's effect on the formation energy.", "The hull is built from a list of measured and predicted phases of these elements, in the same method. Most of those were relaxed by a learned potential and then loosely by DFT, which in a few left the potential's cell as it was.", "In our tests the cohesive energies of 22 transition metals missed by 0.4 eV per atom on average, and a compound carries its elements' errors in proportion.", "The states at the Fermi level are averaged over about 0.1 eV.", "A label such as Ir1 counts that element's sites, in the structure's order.", "The formation energy is relative to ferromagnetic fcc Ni, fcc Rh and fcc Ir.", "Our list of phases has no other structure of this formula, so none was compared."], "caution": "Some of these results are doubtful; see the notes after them.", "structure": {"cell": {"a": 13.743, "b": 3.805, "c": 6.03, "beta": 105.24}, "sites": [["Ni", "2a", 0, 0, 0], ["Rh", "4i", 0.2707, 0, 0.3599], ["Ir", "4i", 0.0901, 0, 0.4575], ["Ir", "4i", 0.1806, 0, 0.9055], ["Ir", "4i", 0.3647, 0, 0.82], ["Ir", "4i", 0.4556, 0, 0.2697]], "relaxed_in": "r²SCAN", "before_relaxation": {"source": "a calculated one from the Alexandria database", "space_group": "C2/m", "cell": {"a": 13.869, "b": 3.838, "c": 6.088, "beta": 105.29}, "sites": [["Ni", "2a", 0, 0, 0], ["Rh", "4i", 0.2707, 0, 0.3596], ["Ir", "4i", 0.0901, 0, 0.4576], ["Ir", "4i", 0.1806, 0, 0.9059], ["Ir", "4i", 0.3651, 0, 0.8206], ["Ir", "4i", 0.4555, 0, 0.2703]]}}, "values": {"formation_energy_eV_per_atom": 0.0, "energy_above_hull_meV_per_atom": 20, "cohesive_energy_eV_per_atom": 6.59, "band_gap_eV": 0.0, "states_at_fermi_level_per_eV_per_atom": 0.99, "unenhanced_sommerfeld_coefficient_mJ_per_K2_per_mol_of_atoms": 2.33, "density_g_per_cm3": 19.67, "volume_Å3_per_atom": 13.83, "magnetic_order": "antiferromagnetic", "kind_of_order_is_decided_in_this_method": false, "net_moment_μB_per_formula_unit": 0.0, "formation_energy_with_spin_orbit_eV_per_atom": -0.01, "band_gap_with_spin_orbit_eV": 0.0, "states_at_fermi_level_with_spin_orbit_per_eV_per_atom": 1.03, "dimensions_of_bonding": 3, "is_polar": false, "nearest_neighbours_Å": {"Ir–Ir": 2.66, "Ni–Ir": 2.68, "Rh–Ir": 2.68}, "neighbours": {"Ni": "12 Ir (8 at 2.68, 2 at 2.69 and 2 at 2.71 Å) [cuboctahedron]", "Rh": "10 Ir at 2.68 to 2.74 Å and 2 Rh at 2.70 Å [cuboctahedron]", "Ir1": "8 Ir at 2.66 to 2.71 Å, 3 Rh (1 at 2.70 and 2 at 2.72 Å) and 1 Ni at 2.71 Å [cuboctahedron]", "Ir2": "8 Ir at 2.66 to 2.72 Å, 3 Rh (2 at 2.68 and 1 at 2.69 Å) and 1 Ni at 2.69 Å [cuboctahedron]", "Ir3": "7 Ir at 2.66 to 2.71 Å, 2 Ni at 2.68 Å and 3 Rh (2 at 2.68 and 1 at 2.74 Å) [cuboctahedron]", "Ir4": "9 Ir at 2.66 to 2.72 Å, 2 Ni at 2.68 Å and 1 Rh at 2.74 Å [cuboctahedron]"}, "shortest_distances_of_other_pairs_Å": {"Ni–Rh": 3.78, "Ni–Ni": 3.8}, "lowest_mixture_of_other_formulas": [{"formula": "RhIr2", "space_group": "Immm", "share_of_atoms": 0.409, "formation_energy_eV_per_atom": -0.027, "structure_is_from": "Alexandria"}, {"formula": "RhIr8", "space_group": "I4/mmm", "share_of_atoms": 0.409, "formation_energy_eV_per_atom": -0.012, "structure_is_from": "Alexandria"}, {"formula": "NiIr", "space_group": "I4_1/amd", "share_of_atoms": 0.182, "formation_energy_eV_per_atom": -0.021, "structure_is_from": "Alexandria"}], "energy_above_that_mixture_meV_per_atom": 20}, "notes_on_the_results": {"notes": ["The magnetic order is undecided, since the lowest states are too close to rank with confidence. Only some starts reach its moments, and DFT often gives such a metal moments that the real one lacks, so this one's may not be real.", "Spin–orbit coupling takes its largest spin moment from 0.38 to 0.10 μB."]}, "run_times": {"relaxation_and_ground_state": ["The learned potential PET-OMat, first guess at the structure, which DFT may not use (11 atoms): 9 s on 4 vCPUs (Intel Xeon).", "Our DFT code, r²SCAN single point, 7 runs (11 atoms): from 18 s to 27 s (both of those: 240 k-points, light settings) on 4 vCPUs (Intel Xeon), summing to 2.6 min.", "Our DFT code, r²SCAN single point, 20 runs: from 8 s (11 atoms, 225 k-points, spin-polarised, light settings) to 86 s (22 atoms, 300 k-points, spin-polarised) on 16 vCPUs, summing to 8.0 min.", "Our DFT code, r²SCAN relaxation, 5 runs: from 10 s (11 atoms, 240 k-points, 5 steps) to 57 s (22 atoms, 300 k-points, spin-polarised, 4 steps) on 16 vCPUs, summing to 2.5 min.", "Our DFT code, r²SCAN single point with band energies (22 atoms, 300 k-points, bands at 232 k-points, spin-polarised): 3.5 min on 16 vCPUs (Intel Xeon).", "Our DFT code, r²SCAN single point with density of states (22 atoms, 81 k-points, 648-point k-mesh for the density of states, spin-polarised): 54 s on 16 vCPUs (AMD EPYC).", "Our DFT code, r²SCAN+SOC single point with density of states (22 atoms, 81 k-points, 648-point k-mesh for the density of states): 6.6 min on 16 vCPUs (AMD EPYC).", "Together these used 5.9 vCPU-hours."]}}